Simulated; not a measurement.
{"formula": "RbAgIBr6", "space_group": "Imm2", "property": "effective masses", "method": {"name": "r²SCAN+rVV10 without spin–orbit coupling or phonons, as the bare bands' conductivity masses, averaged over each edge's carriers at 300 K", "program": "The DFT code and BoltzTraP2 26.3.1", "known_error": "We have no test on magnets or on bands as narrow as its holes', whose masses depend strongly on the functional, and whose real carriers often hop as small polarons."}, "notes": ["The layers lie in the ac plane.", "A carrier's mass is the harmonic mean over directions.", "The distance to the next band is the least at one k-point, among the states within 0.1 eV of the edge.", "Spin–orbit coupling on its heavy atoms can change the masses markedly.", "The moments are held in their order, which a real crystal may have lost at 300 K. Another order, even of nearly the same energy, can halve or double a heavy mass.", "The remaining notes are on the crystal's structure and ground state.", "r²SCAN+rVV10 can choose the wrong magnetic order, or give one to a crystal that really has none."], "caution": "Some of these results are doubtful; see the notes after them.", "structure": {"cell": {"a": 4.392, "b": 12.311, "c": 11.52}, "sites": [["Rb", "2a", 0, 0, 0], ["Ag", "2b", 0, 0.5, 0.1855], ["I", "2b", 0, 0.5, 0.8392], ["Br", "4d", 0, 0.3483, 0.6776], ["Br", "4d", 0, 0.3509, 0.0212], ["Br", "4d", 0, 0.3529, 0.3388]], "relaxed_in": "r²SCAN+rVV10", "starting_structure": "a calculated one from the Alexandria database"}, "values": {"electron_mass_mₑ": 1.9, "electron_masses_by_direction_mₑ": {"along c": 0.89, "along b": 2.5, "along a": 11}, "electron_mass_within_layers_mₑ": 1.6, "electron_density_of_states_mass_mₑ": 2.1, "effective_density_of_conduction_states_at_300_K_per_cm3": 7.7e+19, "distance_to_the_next_conduction_band_of_its_spin_eV": 0.77, "hole_mass_mₑ": 3.5, "hole_masses_by_direction_mₑ": {"along c": 1.6, "along b": 5.3, "along a": 16}, "hole_mass_within_layers_mₑ": 3.0, "hole_density_of_states_mass_mₑ": 6.3, "effective_density_of_valence_states_at_300_K_per_cm3": 4e+20, "distance_to_the_next_valence_band_of_its_spin_eV": 0.39}, "ground_state": {"method": "r²SCAN+rVV10", "program": "dft", "energy_above_hull_meV_per_atom": 78, "magnetic_order": "antiferromagnetic", "kind_of_order_is_decided_in_this_method": false}, "notes_on_the_results": {"notes": ["The gap of these bands, 0.36 eV, is well under HSE06's, 1.10, so their edges may be other states than the real ones, or have other shapes.", "The magnetic cell is twice as large as the crystal's primitive cell. That folds the bands, so the next band can be the same one, brought from another wavevector.", "The remaining notes are on the crystal's structure and ground state.", "The crystal's relaxation began in space group C2 with 9 atoms in the primitive cell, and ended within 0.03 Å of the higher symmetry of space group Imm2.", "In r²SCAN+rVV10, a gap as narrow as this crystal's is often half the real one, or less."]}, "run_times": {"this_property": ["r²SCAN+rVV10 single point with band energies, 6 runs (18 atoms, 144 k-points, spin-polarised): from 55 s (bands at 1 k-point) to 6.0 min (bands at 320 k-points) on 16 vCPUs (Intel Xeon), summing to 20 min.", "BoltzTraP2, band interpolation and Boltzmann transport (18 atoms, 6 bands, 477 irreducible k-points): 5 s on 4 vCPUs (AMD EPYC).", "Together these used 5.4 vCPU-hours."]}}